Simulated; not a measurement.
{"formula": "La2Cu2O5", "space_group": "Pbam", "property": "a calculation that gave no result", "of": {"calculation": "the electrons' response", "settings": {"functional": "hse06"}}, "method": {"name": "the electrons' response in HSE06, for the crystal as relaxed in r²SCAN", "program": "dft"}, "notes": ["The remaining notes are on the crystal's structure and ground state.", "r²SCAN can choose the wrong magnetic order, or give one to a crystal that really has none."], "caution": "The crystal's structure or ground state is in some doubt; see the notes after the results.", "structure": {"cell": {"a": 5.472, "b": 10.504, "c": 3.883}, "sites": [["La", "4g", 0.193, 0.1382, 0], ["Cu", "4h", 0.2056, 0.3945, 0.5], ["O", "2b", 0, 0, 0.5], ["O", "4g", 0.2135, 0.3964, 0], ["O", "4h", 0.0768, 0.7113, 0.5]], "relaxed_in": "r²SCAN", "starting_structure": "a measured one from the Crystallography Open Database"}, "ground_state": {"method": "r²SCAN", "program": "dft", "energy_above_hull_meV_per_atom": 13, "magnetic_order": "antiferromagnetic"}, "notes_on_the_results": {"notes": ["It was stopped before it finished.", "The remaining notes are on the crystal's structure and ground state.", "Without a U, the gap in r²SCAN of a compound with moments on an open d shell can be several times too narrow."]}, "run_times": {"this_calculation": ["HSE06 single point (36 atoms, 16 k-points, spin-polarised): 18 min on 16 vCPUs (Intel Xeon).", "HSE06 DFPT permittivity and Born charges with their ground state, unfinished (36 atoms, 16 k-points, spin-polarised): 6.5 h on 16 vCPUs (Intel Xeon).", "Together these used 109 vCPU-hours."]}}